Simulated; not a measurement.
{"formula": "C30H37NO6", "space_group": "P1", "property": "effective masses", "method": {"name": "r²SCAN+rVV10 without spin–orbit coupling or phonons, as the bare bands' conductivity masses, averaged over each edge's carriers at 300 K", "program": "The DFT code and BoltzTraP2 26.3.1"}, "notes": ["A carrier's mass is the harmonic mean over directions.", "The distance to the next band is the least at one k-point, among the states within 0.1 eV of the edge.", "A density-of-states mass gives the effective density of states at 300 K, and can lie under the conductivity mass where a band isn't parabolic.", "Values are capped at 50 mₑ. A heavier mass is only rough, and the interpolation's noise can make it far too light.", "Coordinates of k are in the reciprocal axes of the conventional cell.", "The remaining notes are on the crystal's structure and ground state.", "In a crystal of molecules, the gap in r²SCAN+rVV10 was typically 35 to 45% narrower than by G₀W₀ in our tests."], "structure": {"cell": {"a": 8.192, "b": 8.656, "c": 10.362, "alpha": 78.39, "beta": 67.97, "gamma": 61.96}, "sites": [["C", "1a", 0, 0, 0], ["C", "1a", -0.0015, 0.4451, 0.8515], ["C", "1a", 0.0637, 0.7477, 0.2129], ["C", "1a", 0.0633, 0.3386, 0.5019], ["C", "1a", 0.0681, 0.4235, 0.6153], ["C", "1a", 0.1084, 0.5597, 0.8192], ["C", "1a", 0.125, 0.6442, 0.6689], ["C", "1a", 0.1336, 0.0531, 0.3479], ["C", "1a", 0.1724, 0.8462, 0.9756], ["C", "1a", 0.2061, 0.7205, 0.0821], ["C", "1a", 0.2102, 0.5035, 0.5641], ["C", "1a", 0.2535, 0.157, 0.2875], ["C", "1a", 0.2669, 0.2343, 0.4013], ["C", "1a", 0.2969, 0.1926, 0.7592], ["C", "1a", 0.3081, 0.4471, 0.8388], ["C", "1a", 0.3559, 0.4653, 0.4413], ["C", "1a", 0.3827, 0.3438, 0.3408], ["C", "1a", 0.4174, 0.0319, 0.6698], ["C", "1a", 0.4239, 0.2809, 0.7543], ["C", "1a", 0.4655, 0.0054, 0.0767], ["C", "1a", 0.5, 0.5379, 0.3983], ["C", "1a", 0.6778, 0.1939, 0.1583], ["C", "1a", 0.7202, 0.6178, 0.2123], ["C", "1a", 0.7993, 0.5431, 0.8323], ["C", "1a", 0.8605, 0.029, 0.1327], ["C", "1a", 0.8638, 0.5863, 0.6769], ["C", "1a", 0.8915, 0.901, 0.2384], ["C", "1a", 0.9196, 0.738, 0.655], ["C", "1a", 0.9302, 0.1631, 0.4436], ["C", "1a", 0.9447, 0.2325, 0.5607], ["H", "1a", 0.0142, 0.1228, 0.6254], ["H", "1a", 0.0261, 0.6701, 0.8895], ["H", "1a", 0.0874, 0.651, 0.2967], ["H", "1a", 0.1252, 0.0037, 0.2629], ["H", "1a", 0.1869, 0.2647, 0.2183], ["H", "1a", 0.2111, 0.9397, 0.4069], ["H", "1a", 0.2799, 0.8234, 0.8724], ["H", "1a", 0.2529, 0.1435, 0.8667], ["H", "1a", 0.2838, 0.4123, 0.95], ["H", "1a", 0.3424, 0.6018, 0.063], ["H", "1a", 0.347, 0.6989, 0.6014], ["H", "1a", 0.326, 0.9813, 0.6556], ["H", "1a", 0.3485, 0.1228, 0.4581], ["H", "1a", 0.3512, 0.4178, 0.2474], ["H", "1a", 0.3934, 0.5223, 0.8117], ["H", "1a", 0.3852, 0.1233, 0.0228], ["H", "1a", 0.4123, 0.9076, 0.0855], ["H", "1a", 0.4952, 0.3101, 0.6464], ["H", "1a", 0.5096, 0.0575, 0.5683], ["H", "1a", 0.5159, 0.9293, 0.722], ["H", "1a", 0.5422, 0.187, 0.7947], ["H", "1a", 0.6207, 0.9535, 0.0152], ["H", "1a", 0.659, 0.7484, 0.2505], ["H", "1a", 0.702, 0.661, 0.8937], ["H", "1a", 0.7289, 0.4556, 0.8594], ["H", "1a", 0.7647, 0.6207, 0.0995], ["H", "1a", 0.7601, 0.6082, 0.6254], ["H", "1a", 0.7804, 0.9229, 0.34], ["H", "1a", 0.7992, 0.3151, 0.6284], ["H", "1a", 0.8438, 0.5295, 0.2484], ["H", "1a", 0.8207, 0.8401, 0.7317], ["H", "1a", 0.8498, 0.2723, 0.3835], ["H", "1a", 0.8463, 0.0861, 0.486], ["H", "1a", 0.9302, 0.7997, 0.551], ["H", "1a", 0.9724, 0.0983, 0.9173], ["H", "1a", 0.9957, 0.3787, 0.9538], ["H", "1a", 0.9846, 0.4498, 0.4411], ["O", "1a", 0.2055, 0.763, 0.6434], ["O", "1a", 0.4482, 0.0469, 0.2076], ["O", "1a", 0.5548, 0.5758, 0.4774], ["O", "1a", 0.5732, 0.5539, 0.2603], ["O", "1a", 0.5879, 0.2212, 0.296], ["O", "1a", 0.6187, 0.2919, 0.0677], ["N", "1a", 0.102, 0.3126, 0.7438]], "relaxed_in": "r²SCAN+rVV10", "starting_structure": "a measured one from the Crystallography Open Database"}, "values": {"electron_mass_mₑ": 19, "electron_masses_by_direction_mₑ": {"at 6° from [1−10]": 7.9, "at 9° from the normal to the ab plane": 48, "at 7° from [110]": "over 50"}, "electron_density_of_states_mass_mₑ": 12, "effective_density_of_conduction_states_at_300_K_per_cm3": 1e+21, "conduction_bottom_at": "zone-boundary point k = (0.5, 0, 0)", "distance_to_the_next_conduction_band_eV": 0.05, "hole_mass_mₑ": "over 50", "hole_masses_by_direction_mₑ": {"at 4° from b": "over 50", "at 17° from the normal to the ab plane": "over 50", "at 29° from a": "over 50"}, "hole_density_of_states_mass_mₑ": 23, "effective_density_of_valence_states_at_300_K_per_cm3": 2.7e+21, "valence_top_at": "zone-boundary point k = (0.5, 0.5, 0)", "distance_to_the_next_valence_band_eV": 0.84}, "ground_state": {"method": "r²SCAN+rVV10", "program": "dft", "energy_above_hull_meV_per_atom": 168, "magnetic_order": "none"}, "notes_on_the_results": {"notes": ["Electrons, whose edge lies at the zone-boundary point k = (0.5, 0, 0): 7.86 mₑ at 6° from [1−10], 48.0 at 9° from the normal to the ab plane and 120 at 7° from [110], with a harmonic mean of 19.2. Their density-of-states mass, with all bands and valleys, is 11.8 mₑ. At the edge's own wavevector, the next band lies 0.15 eV higher. Among the states within 0.1 eV of the edge, that vertical distance falls to about 0.05 eV.", "The valence band comes within 0.02 eV of its top at the zone-boundary point k = (0.5, 0, 0) too.", "Holes, whose edge lies at the zone-boundary point k = (0.5, 0.5, 0): 240 mₑ at 4° from b, 580 at 17° from the normal to the ab plane and 2200 at 29° from a, with a harmonic mean of 470. Their band comes within 0.02 eV of that edge at the zone-boundary point k = (0.5, 0, 0), where the gap counts as direct. Their density-of-states mass, with all bands and valleys, is 22.5 mₑ. At the edge's own wavevector, the next band lies 0.89 eV lower. Among the states within 0.1 eV of the edge, that vertical distance falls to about 0.84 eV.", "The remaining notes are on the crystal's structure and ground state.", "Its volume ends 5% smaller than in the measured structure from which it began. The calculation leaves out thermal and zero-point expansion."], "on_the_method": {"known_error": "We have no test on crystals of molecules or on bands as narrow as its electrons' and holes', whose masses depend strongly on the functional, and whose real carriers often hop as small polarons."}}, "run_times": {"this_property": ["r²SCAN+rVV10 single point with band energies, 5 runs (74 atoms, 18 k-points): from 19 s (bands at 1 k-point) to 3.5 min (bands at 320 k-points) on 16 vCPUs, summing to 7.1 min.", "BoltzTraP2, band interpolation and Boltzmann transport (74 atoms, 3 bands, 173 irreducible k-points): 3 s on 4 vCPUs (AMD EPYC).", "Together these used 1.9 vCPU-hours."]}}